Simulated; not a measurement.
{"fragment": "SiClF2", "formula": "SiClF2", "face": "CoSi₂(111)", "about": "Part of a network of reactions for the thermal atomic layer deposition of CoSi2 on itself. The slab was cut from the crystal at rev-vdW-DF2's lattice (a = 5.349 Å), and is 10.7 Å thick, with its lowest 50% of atoms held and Si outermost. In rev-vdW-DF2 it had the lowest surface energy of 18 endings of 9 low-index faces that aren't polar, each in its smallest cell, at chemical potentials midway between those of the film's equilibria with its two neighbouring solids. In rev-vdW-DF2's tests of this slab with Cl, CO and an adatom, a finer k-mesh than the energies' moved an energy of adsorption by up to 0.02 eV (1.6%), a wider cell (where the site was the same) by 0.01 eV (1.2%), and more held layers by 0.09 eV (7.5%), where the percentages are of those energies' mean size.", "method": "Plane-wave PAW DFT. rev-vdW-DF2 made the structures and vibrations, from starts that learned potentials proposed, and r²SCAN+rVV10, optB88-vdW and RPBE are single points on those structures. optB88-vdW is close kin to rev-vdW-DF2, so their agreement shows little, and RPBE has no dispersion, so it binds large fragments too weakly. A star marks what is adsorbed. Each fragment is alone in its cell on a clean face, where a film that grows is crowded and rough. Energies are electronic, with no zero-point energy unless they say so. The slab is Co36Si72, with its lowest 54 atoms held, in a cell of 1.12 nm² by 27.5 Å, with a dipole correction. Its k-mesh is 2×2 shifted for structures and 3×3 shifted for energies, which are extrapolated from a Gaussian smearing of 0.2 eV. Each energy had a search for lower electronic states. rev-vdW-DF2's also tested for a magnet, and the other methods have spin only where it found one. Free molecules and solids were relaxed in rev-vdW-DF2 too, in cells and meshes of their own, and each method has one cutoff for them and the slab. Atoms count as bonded within 1.22 times the sum of their covalent radii plus 0.1 Å, and hollows of different stacking aren't told apart. Wavenumbers are with the slab held still, so by the reduced mass the stretch of a bond to one of its atoms is too low, by up to about half where that atom is much the lighter.", "search": "The learned potential PET-MAD relaxed 112 starts, which were made by docking it at random sites. It then tried 64 changes to the lowest. Another learned potential relaxed 144 more starts. DFT relaxed 4 of the proposed structures.", "known_errors": ["Against 9 binding energies of H, O and small molecules on Ru, Rh and Ir, derived from measurements, the mean absolute error was 0.33 eV (29% of the mean size) in rev-vdW-DF2, 0.49 (43%) in r²SCAN+rVV10, 0.33 (29%) in optB88-vdW and 0.29 (25%) in RPBE. In rev-vdW-DF2, all of them were too strong. RPBE's error is mostly that of NH₃ and two alkanes, which it binds too weakly or not at all. In rev-vdW-DF2, 7 differences between them of over 0.2 eV (0.61 on average) were 25% off, and 100% had the right sign. So rev-vdW-DF2 missed our pass mark (0.2 eV and 25%, with differences under 50% off and 85% right in sign). Trends between faces are barely tested. No measured case had a halogen, a precursor or a large ligand, or was on Mo or a compound.", "A random 75 early fragments were searched again, about three times as hard and from another seed. In rev-vdW-DF2 that found a state over 0.1 eV lower (3% of a mean formation energy) in 6 of them, by at most 0.8 eV. The larger ones among them had had about 50 to 65 starts on PET-MAD, where later ones have 112."], "first_starts_that_became_something_else_on_PET-MAD": {"SiF2* + Cl*": 1, "SiF* + Cl* + F*": 1, "SiClF* + F*": 1}, "formation_energy_eV": {"reaction": "2 HF(g) + SiH4(g) + HCl(g) → SiClF2* + 3.5 H2(g)", "rev-vdW-DF2": -4.29, "r²SCAN+rVV10": -4.64, "optB88-vdW": -4.41, "RPBE": -3.33, "range": "1.31 eV, 31% of their mean size (0.35 eV without RPBE)", "signs": "agree"}, "in_rev-vdW-DF2": {"bonded": "Si to 1 Co and 1 Si", "bonds_to_the_slab_Å": {"Si2–Co(s)": [2.29], "Si2–Si(s)": [2.9]}, "own_bonds_Å": {"F1–Si2": 1.62, "Si2–F3": 1.62, "Si2–Cl4": 2.09}, "bader_charge_e": -0.17, "bader_charges_e": {"F1": -0.86, "Si2": 2.29, "F3": -0.86, "Cl4": -0.74}, "work_function_eV": {"clean": 5.15, "with_it": 5.75}, "d_band_centre_of_the_bonded_atoms_when_clean_eV": -1.26, "largest_move_of_a_slab_atom_Å": 0.25, "wavenumbers_cm-1": "32 55 55 120 169 170 224 269 363 494 784 835", "poses_and_their_eV_above_it_on_the_structures_mesh": [["Si to 1 Co and 1 Si", 0.0], ["Si to 1 Si", 0.43]], "structure_Å": "F1 0.00 0.00 2.51; Si2 1.29 -0.71 1.86; F3 1.27 -2.19 2.51; Cl4 2.88 0.21 2.85; Co(s) 1.33 -0.70 -0.43; Si(s) -0.62 -1.82 -0.02"}, "run_times": ["a search for a fragment's poses with the learned potential PET-MAD (112 atoms): 899 s on 16 vCPUs (Intel Xeon).", "relaxations with a learned potential, and not DFT (112 atoms): 18 s on one shared H100.", "rev-vdW-DF2 relaxation of a slab, 5 runs (108 to 112 atoms): 32 to 129 s each on 16 vCPUs (AMD EPYC).", "rev-vdW-DF2 single point on a slab, with a search for lower electronic states, 3 runs (108 to 112 atoms): 19 to 419 s each on 16 vCPUs (AMD EPYC, Intel Xeon).", "r²SCAN+rVV10 single point on a slab, with a search for lower electronic states, 2 runs (108 to 112 atoms): 115 to 523 s each on 16 vCPUs (AMD EPYC, Intel Xeon).", "optB88-vdW single point on a slab, with a search for lower electronic states, 2 runs (108 to 112 atoms): 45 to 58 s each on 16 vCPUs (AMD EPYC).", "RPBE single point on a slab, with a search for lower electronic states, 2 runs (108 to 112 atoms): 34 to 159 s each on 16 vCPUs (AMD EPYC, Intel Xeon).", "rev-vdW-DF2 force constants of an adsorbate by finite differences in the DFT code (112 atoms): 591 s on 16 vCPUs (AMD EPYC)."]}